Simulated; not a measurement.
{"formula": "MgCo3O6", "space_group": "C2", "property": "Bader charges", "method": {"name": "r²SCAN+U (U = 2.3 eV on Co), with Bader's analysis of the density", "program": "our DFT code", "known_error": "In our tests on over 100 crystals, our DFT code's and VASP's mean charges of an element differed by 0.01 e in the median, and by about 0.3 e at most, in perchlorates, where our DFT code's match a calculation with all the electrons."}, "notes": ["Sites are numbered by element in the order of the structure's list, and are given only where an element's atoms differ by 0.05 e or more.", "A Bader charge is not an oxidation state: in a salt it's usually smaller, and in an alloy it also counts how the atoms share the space.", "Our own script averages the atoms' charges, and gives any maximum of the density on a bond between two like atoms of a non-metal or metalloid to those atoms.", "The remaining notes are on the crystal's structure and ground state.", "The crystal's structure is within 0.1 Å of space group C2/m.", "In our tests on oxides, the gap in r²SCAN with a U missed measured ones by 0.5 eV on average, and was about as often too wide as too narrow.", "r²SCAN+U can choose the wrong magnetic order, or give one to a crystal that really has none.", "With a U, an order of the d orbitals can distort a crystal far more than it really does."], "values": {"mean_charges_e": {"Mg": 1.78, "Co": 1.55, "O": -1.07}, "charges_of_unlike_sites_e": {"Co1": 1.67, "Co2": 1.5, "Co3": 1.49}, "mean_basin_volumes_Å3": {"Mg": 4.9, "Co": 6.9, "O": 12.1}}, "structure": {"cell": {"a": 4.841, "b": 8.362, "c": 5.109, "beta": 108.83}, "sites": [["Mg", "2a", 0, 0, 0], ["Co", "2b", 0, 0.1721, 0.5], ["Co", "2b", 0, 0.5031, 0.5], ["Co", "2b", 0, 0.8347, 0.5], ["O", "4c", 0.225, 0.0052, 0.7052], ["O", "4c", 0.2397, 0.3395, 0.7062], ["O", "4c", 0.2459, 0.6656, 0.7066]], "relaxed_in": "r²SCAN+U (U = 2.3 eV on Co)", "starting_structure": "a calculated one, made by putting other elements into a structure from the Materials Project or the Crystallography Open Database and relaxing it with the learned potential PET-OMat"}, "ground_state": {"method": "r²SCAN+U", "program": "our DFT code", "energy_above_hull_meV_per_atom": 69, "magnetic_order": "antiferromagnetic"}, "notes_on_the_results": {"notes": ["The remaining notes are on the crystal's structure and ground state.", "The crystal's relaxation began in space group C2/m with 10 atoms in the primitive cell, and didn't keep that symmetry."]}, "run_times": {"this_property": ["Our DFT code, r²SCAN+U single point with Bader charges (20 atoms, 256 k-points, spin-polarised): 89 s on 16 vCPUs (AMD EPYC)."]}}